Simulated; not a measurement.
{"formula": "VN", "space_group": "Fm-3m", "property": "Raman spectrum", "method": {"name": "harmonic modes at Γ, from force constants by displacements in r²SCAN", "program": "The DFT code, with our own scripts for the modes and their symmetries", "known_error": "In our tests on 8 metals, half of 23 measured Raman lines were met within 2.1%, but three were 13 to 15% off."}, "notes": ["The magnetic order has less symmetry than the atoms, and the modes are averaged over its domains, so any splitting that it causes is left out.", "Scattering by magnons is left out.", "The k-points can move a metal's low modes far: in our tests a denser mesh raised one by half in one metal, and made a large imaginary one real in another.", "The remaining notes are on the crystal's structure and ground state.", "A real form can lie above another if it is made at high pressure or temperature. DFT can also misrank two forms, as r²SCAN puts rutile above anatase, and hcp Co above bcc.", "r²SCAN can give a metal moments that are too large, or that the real one lacks, and can choose the wrong order."], "caution": "The crystal's structure or ground state is in some doubt; see the notes after the results.", "structure": {"cell": {"a": 4.148}, "sites": [["V", "4a", 0, 0, 0], ["N", "4b", 0.5, 0.5, 0.5]], "relaxed_in": "r²SCAN", "starting_structure": "a measured one from the Crystallography Open Database"}, "values": {"lines_allowed_by_symmetry": 0, "strongest_line_cm-1": null, "strongest_line_percent_of_area": null, "strongest_line_efficiency_1e-9_per_cm_per_sr": 0, "total_efficiency_1e-9_per_cm_per_sr": 0, "lines": [], "optical_modes_by_where_symmetry_allows_them": {"infrared": "T1u"}}, "ground_state": {"method": "r²SCAN", "program": "dft", "energy_above_hull_meV_per_atom": 132, "magnetic_order": "antiferromagnetic"}, "notes_on_the_results": {"notes": ["There is no first-order Raman line. Weaker scattering by pairs of phonons isn't calculated.", "A separate calculation of its harmonic spectrum, by frozen waves, found no imaginary mode at its own wavevectors.", "The remaining notes are on the crystal's structure and ground state.", "The crystal lies 132 meV per atom above another structure of this formula, one from the Materials Project in space group P-6m2.", "In its magnetic order, a distortion strains the crystal by up to 2.0%, which is averaged out in the structure that is given."]}, "run_times": {"this_property": ["r²SCAN finite-difference Γ-point phonons with their ground state (4 atoms, 5,632 k-points, spin-polarised): 61 s on 16 vCPUs (AMD EPYC)."]}}